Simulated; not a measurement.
{"formula": "CsGdCdTe3", "space_group": "Cmcm", "property": "a calculation that gave no result", "of": {"calculation": "magnetocrystalline anisotropy", "settings": {"functional": "r2SCAN", "self-consistent": true}}, "method": {"name": "magnetocrystalline anisotropy, for the crystal as relaxed in r²SCAN+rVV10", "program": "dft"}, "notes": ["The remaining notes are on the crystal's structure and ground state.", "The gap in r²SCAN+rVV10 is typically 20 to 30% too narrow, by our tests.", "With spin–orbit coupling a gap in r²SCAN+rVV10 is usually too narrow, so it needn't be nearer the real one than the gap without.", "r²SCAN+rVV10 can choose the wrong magnetic order, or give one to a crystal that really has none."], "caution": "The crystal's structure or ground state is in some doubt; see the notes after the results.", "structure": {"cell": {"a": 4.526, "b": 16.703, "c": 11.843}, "sites": [["Cs", "4c", 0, 0.2519, 0.25], ["Gd", "4a", 0, 0, 0], ["Cd", "4c", 0, 0.5407, 0.25], ["Te", "4c", 0, 0.9356, 0.25], ["Te", "8f", 0, 0.3743, 0.5471]], "relaxed_in": "r²SCAN+rVV10", "starting_structure": "a measured one from the Crystallography Open Database"}, "ground_state": {"method": "r²SCAN+rVV10", "program": "dft", "energy_above_hull_meV_per_atom": 0, "magnetic_order": "antiferromagnetic"}, "notes_on_the_results": {"notes": ["The anisotropy is not settled, since the spins' response to spin–orbit coupling comes out unstable. An unstable response may be the method's fault, or the calculated collinear order may be no minimum.", "The remaining notes are on the crystal's structure and ground state.", "The ground state's band edges weren't searched for again with spin–orbit coupling, so its gap with that may be too wide."]}, "run_times": {"this_calculation": ["r²SCAN single point with force-theorem magnetic anisotropy, stopped by an error, 3 runs (24 atoms, 12 k-points, spin-polarised): 2.8 to 5.2 min each on 16 vCPUs (AMD EPYC), summing to 11 min."]}}